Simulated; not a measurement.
{"formula": "MgAgSb", "space_group": "I-4c2", "property": "point defect", "of": {"defect": "Ag vacancy", "site": ["Ag", "4a", 0, 0, 0.25]}, "method": {"name": "r²SCAN supercell at one k-point, searched from several starting structures in PBEsol, corrected for its size, and set against HSE06's band edges", "program": "VASP 6.6.1, with our DFT code for the band edges and the permittivity, and pydefect 0.10.1 for the correction"}, "caution": "Some of these results are doubtful; see the notes after them.", "structure": {"cell": {"a": 9.221, "c": 12.653}, "sites": [["Mg", "16i", 0.0276, 0.2809, 0.1133], ["Ag", "4a", 0, 0, 0.25], ["Ag", "4b", 0, 0, 0], ["Ag", "8e", 0.2801, 0.2801, 0.25], ["Sb", "16i", 0.0267, 0.2661, 0.3832]], "relaxed_in": "r²SCAN", "starting_structure": "a measured one from the Crystallography Open Database"}, "values": {"host_band_gap_eV": 0.3, "stable_charges": [0, -1], "transition_levels": [{"charges": "0/-1", "above_valence_band_eV": 0.0, "below_conduction_band_eV": 0.29, "kind": "shallow acceptor"}], "formation_energy_with_fermi_level_at_valence_band_top_eV": {"0": 0.18, "-1": 0.18}, "formation_energy_with_fermi_level_in_mid_gap_eV": 0.03, "growth_for_these_energies": {"favours_the_defect": "most", "chemical_potentials_from_elements_at_0_K_eV": {"Ag": 0.0}, "in_equilibrium_with": ["the phases into which the crystal would decompose, in its place", "elemental Ag"]}}, "ground_state": {"method": "r²SCAN", "program": "our DFT code", "energy_above_hull_meV_per_atom": 23, "magnetic_order": "none"}, "notes_on_the_results": {"notes": ["Charges from +1 to −1 were calculated, in a supercell of 96 atoms whose images lie 13.0 Å apart. There, at one mean-value k-point, away from Γ, VASP relaxed 13 defect structures with PBEsol, and then, with r²SCAN, the best at each charge that the defect held. A relaxation stops, often at its first step in the second functional, once it is predicted to gain under 4 meV more in the first or 8 meV in the second, and that gain is counted. One that runs out of steps may have up to 50 meV left. The size correction (after Kumagai and Oba) uses a static permittivity of 31 to 32 by axis. Of three sites it is on the one that is lowest at a charge of −1, by 0.15 and 0.17 eV in PBEsol. Its other charges were started only there, and on another site its levels may differ.", "Aligned by the mean electrostatic potential, HSE06's valence-band top lies 0.17 eV below r²SCAN's, and its conduction-band bottom 0.10 eV below r²SCAN's, whose gap is 0.22 eV with the supercell's settings. These values leave out spin–orbit coupling, which hardly changes the ground state's gap. Unless it is said below, a deep level stays put while those edges move, so its depth changes by that edge's shift.", "The level (0/−1) is shallow: no deeper state of its hole was found by a search that began in PBEsol, and a hydrogen-like model with a calculated band mass of 0.26 free-electron masses binds it by under 0.01 eV.", "At a charge of −1, its 4 nearest Ag (at first 2.87 to 3.16 Å away) move about 0.05 Å outwards, its 4 nearest Sb (at first 2.99 Å away) move about 0.1 Å inwards, and its 4 nearest Mg (at first 3.12 Å away) move about 0.15 Å inwards.", "These energies put the crystal 23 meV per atom above its competing phases of other formulas, which is within the functional's error, so it is taken as level with them, which narrows the chemical potentials' range or fixes them.", "With the Fermi level less than 0.11 eV below the conduction-band bottom its energy is below zero, so it would form until it had pushed the Fermi level back.", "Another form of this crystal is 3 meV per atom lower, so this one may be unstable to a distortion that this supercell can't hold.", "The remaining notes are on the crystal's structure and ground state.", "In r²SCAN, a gap as narrow as this crystal's is often half the real one, or less."], "on_the_method": {"known_error": "This sort of defect wasn't checked systematically, but donors' levels deeper than 0.1 eV were 0.4 eV from measured ones on average, and anion vacancies' 0.6 eV; formation energies were 0.5 eV off for Schottky and Frenkel pairs, nearly all in halides, and a like calculation of neutral oxygen vacancies was 0.8 eV off."}}, "run_times": {"this_property": ["Our DFT code, r²SCAN single point (24 atoms, 16 k-points): 24 s on 4 vCPUs (Intel Xeon).", "Our DFT code, HSE06 single point with band energies, 3 runs (24 atoms, 3×3×3 k-mesh): from 3.2 min (bands at 4 k-points) to 5.4 min (bands at 10 k-points) on 32 vCPUs (Intel Xeon), summing to 14 min.", "Our DFT code, r²SCAN single point with band energies (24 atoms, 75 k-points, bands at 4 k-points): 71 s on 4 vCPUs (Intel Xeon).", "Our DFT code, r²SCAN DFPT Γ-point phonons, permittivity and Born charges with their ground state (24 atoms, 75 k-points, 8×8×8 k-mesh for the density and further k-points of its own for the field's response): 21 min on 16 vCPUs (Intel Xeon).", "pydefect, finite-size charge corrections, 12 runs: 2 s each on 4 vCPUs (AMD EPYC), summing to 24 s.", "Its runs, timed or not, include those on the perfect crystal, and any on an element, but not those behind its hull of competing phases."]}}